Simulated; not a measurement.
{"formula": "Sr2GeSi2", "space_group": "C2/m", "property": "optical response and colour of a metal", "method": {"name": "r²SCAN", "program": "dft", "known_error": "In our tests on 21 metals, its reflectance near 633 nm missed the measured one by 4 percentage points in the median, but by 19 to 28 in copper, TiN and AuAl₂, and in an earlier test by 38 in VN."}, "notes": ["The spectrum is that of independent particles, without local fields or spin–orbit coupling. The free electrons' damping isn't calculated, but taken as 0.1 eV. The transitions between bands are smeared by 0.1 eV, and their lifetimes, which would smooth peaks and dips, are left out.", "A reflectance is a flat surface's at normal incidence, and the colour is that of its mirror reflection in daylight. They and ε are means over polarisations. The film is free-standing and has that mean ε, and the sunlight is AM1.5G. The sphere is far smaller than the wavelength, and a value for a range is a mean over photon energy. The dip is the lowest clear local minimum from 390 to 750 nm, and its place is only rough.", "The lowest plasmon is taken as the first energy at which ε₁ rises through zero with an ε₂ under 2, or under 5 if that zero is sharp. The strongest peak of energy loss can lie far higher. Over 8 eV ε₁ often grazes zero, so the plasmon can be many eV wide, and another zero could have counted. Its energy hasn't been tested against measurement."], "structure": {"cell": {"a": 11.602, "b": 4.659, "c": 10.51, "beta": 114.19}, "sites": [["Sr", "4i", 0.1072, 0, 0.4093], ["Sr", "4i", 0.2817, 0, 0.8497], ["Ge", "4i", 0.4549, 0, 0.1875], ["Si", "4i", 0.0401, 0, 0.9154], ["Si", "4i", 0.3982, 0, 0.3891]], "relaxed_in": "r²SCAN", "starting_structure": "a calculated one from the Alexandria database"}, "values": {"unscreened_plasma_energy_of_free_electrons_eV": 3.01, "least_unscreened_plasma_energy_over_polarisations_eV": 1.65, "polarisation_of_plasmon_and_onset": "in the direction in which the crystal conducts best", "lowest_plasmon_eV": 12.67, "interband_onset_eV": null, "reflectance_percent": {"450 nm": 42, "550 nm": 42, "633 nm": 40, "650 nm": 41}, "permittivity_at_633_nm": {"ε1": 5.4, "ε2": 10}, "dip_in_reflectance": {"wavelength_nm": 620, "reflectance_percent": 40}, "interband_ε2": {"0.5 eV": 23, "0.75 eV": 22, "1 eV": 22, "1.25 eV": 15, "1.5 eV": 15, "2 eV": 10, "3 eV": 13, "5 eV": 6.7}, "colour_CIELAB": {"L*": 70, "a*": -1, "b*": -1, "C*": 1}, "sunlight_absorbed_by_an_opaque_piece_percent": 54, "daylight_through_a_10_nm_film_percent": 35, "width_of_hyperbolic_range_eV": 0.0, "absorption_of_a_small_sphere_in_water_um2_per_um3": {"400 to 700 nm": 15, "700 to 1350 nm": 6.3}, "mean_interband_ε2_from_800_to_2500_nm": 19}, "ground_state": {"method": "r²SCAN", "program": "dft", "energy_above_hull_meV_per_atom": 90, "magnetic_order": "none"}, "notes_on_the_results": {"notes": ["The free electrons' plasma energy is 3.01 eV (4.3 along b, 2.4 at 25° from a and 1.7 at 49° from c). The plasmon is given for light polarised in the direction in which the crystal conducts best. That polarisation's ε₁ first rises through zero at 2.14 eV, but with an ε₂ of 10 that is too damped to count as a plasmon. The lowest zero that is sharp, or has little loss, is the plasmon at 12.67 eV.", "Up to 8 eV, the mean ε₂ of the transitions between bands has a local peak of 13 at 3.3 eV. For light polarised in the direction in which the crystal conducts best, the ε₂ of the transitions between bands is already over 1 at 0.3 eV, the lowest energy that is looked at, so no onset is given. A clear window, in which it stays under 1 just above the plasmon, is looked for only where the plasmon lies under 5 eV.", "At 633 nm, by axis, ε is −2.3 + 10i along b, 7.3 + 9.1i at 50° from c and 11 + 12i at 25° from a. Depending on the polarisation, the reflectance runs from 31 to 48%, a contrast of 17 points.", "The absorption of a small sphere of it in water has no strong, clear peak between 0.5 and 5 eV, but rises to 74 μm² per μm³ by 5 eV. The sphere's plasmon needs ε₁ near −3.5 and a small ε₂.", "From 3.29 eV to 5.37 eV, ε₁ is negative for one polarisation and positive for another, and that is the widest of several such stretches. But to count as hyperbolic it has to be larger in size than ε₂ in both, and no such range is 0.05 eV wide. Within that stretch it comes nearest at 3.56 eV, where ε is −3.2 + 13i at 4° from c and 3.5 + 9.9i nearly perpendicular to the bc plane."]}, "run_times": {"this_property": ["r²SCAN single point with independent-particle optics (10 atoms, 240 k-points, 120-point k-mesh for the optics, 135 bands, k·p interpolation between the k-points): 29 s on 16 vCPUs (AMD EPYC)."]}}